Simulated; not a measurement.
{"subject": "Si₃Ge with In on 3.12% of the Ge sites (3.8×10²⁰ cm⁻³)", "series": ["Dopants on 3.12% of the Ge sites of Si₃Ge (3.8×10²⁰ cm⁻³)", "In on Ge in Si₃Ge"], "host": {"name": "Si₃Ge", "space_group": "P-4m2", "conventional_vectors_ang": {"a": [0.0, -3.886, 0.0], "b": [3.886, 0.0, 0.0], "c": [0.0, 0.0, 5.493]}, "about": "Its lattice was relaxed beforehand in our DFT code, with r²SCAN. It's an ordered model of an alloy whose real crystals are usually disordered.", "conduction_edge_at": "M", "valence_edge_at": "Γ"}, "cell": {"about": "One neutral dopant in a periodic cell with the undoped lattice, so the dopants form an ordered array, all of them substitutional, with no pairs, clusters or compensating defects. It doesn't show whether so much can be dissolved, or how much of it would be active in a real sample. In particular, one neutral dopant can't form a negative DX centre by taking another's electron.", "formula": "Ge31Si96In", "nearest_dopants_apart_ang": 15.5, "vectors_ang": [[7.771, 7.771, 10.985], [7.771, -7.771, -10.985], [-7.771, 7.771, -10.985]]}, "structure": {"method": "r²SCAN in VASP 6.6.1 (our patched build), on a k-mesh of 3×3×3, through Γ, with our own optimiser. PBEsol first relaxed 6 starts with no symmetry in a cell of 64 atoms: the dopant on its site, with its neighbours moved out or in, with a bond broken in either of two ways, and shaken. r²SCAN then relaxed the lowest few there, each with the symmetry that it nearly had, and the best once more with no symmetry and a bond stretched. The lowest, and up to three others that might be lower at this concentration, were then relaxed in this cell. A form with less symmetry is taken only if it's lower by about 0.03 eV. In r²SCAN, a dopant whose valence differs from the replaced atom's began with a moment, and unless one is given lost it, or was lower without it. A hybrid's own relaxation, which wasn't run, might trap a carrier that this leaves free.", "site": "Ge site, beside 4 Si", "point_group": "-42m", "keeps_the_site's_symmetry": true, "dopant's_move_ang": 0.0, "bonds_ang": ["Si 2.516", "Si 2.516", "Si 2.516", "Si 2.516"], "the_replaced_atom's_bonds_ang": ["Si 2.396", "Si 2.396", "Si 2.396", "Si 2.396"], "atoms_near_the_dopant_ang": ["In 0.000 0.000 0.000", "Si 0.000 2.034 1.480", "Si 2.034 0.000 -1.481", "Si -2.034 0.000 -1.481", "Si 0.000 -2.034 1.480", "Ge 0.000 3.905 0.010", "Ge 3.904 0.000 -0.010", "Ge 0.000 -3.905 0.010", "Ge -3.904 0.000 -0.010", "Si -1.962 -1.948 -2.768", "Si -1.948 -1.962 2.768", "Si -1.962 1.948 -2.768", "Si 1.962 -1.948 -2.768", "Si 1.948 1.962 2.768", "Si 1.962 1.948 -2.768", "Si 1.948 -1.963 2.768", "Si -1.948 1.962 2.768"]}, "lattice_strain": {"method": "r²SCAN in VASP 6.6.1 (our patched build): the doped cell's stress, less the undoped cell's and corrected for the plane waves' cutoff and the forces left on its atoms, over the host's stiffness. This is the strain that would free the cell, to first order, averaged over the dopant's orientations. It includes the free carriers' own effect. The bands below are at the undoped lattice, and the gap's further change is the undoped host's under this strain, in r²SCAN.", "known_error": "Against measured lattices, for 17 dopants in Si, Ge, diamond, GaAs, GaSb and two oxides, the median error in the strain over the dopants' density was 0.25 Å³, or 9%, with every sign right, which passed our check. In those oxides, Nb's in SrTiO₃ was 1% too large, and Sn's in In₂O₃ 37% too small. It has no layered host.", "mean_linear_strain_percent": 0.126, "by_axis_percent": {"across c": 0.093, "along c": 0.192}, "linear_strain_over_the_dopants'_density_ang3": 3.34, "gap's_further_change_eV": 0.002}, "bands": {"method": "Each method is a self-consistent run in VASP 6.6.1 (our patched build) on the structure above, with a Gaussian smearing of 0.08 eV and no spin–orbit coupling. Our own script unfolds its orbitals by projecting them on the host's Bloch states. A doped cell's band edge is where most of the weight of the host's edge state has gone, so the dopant's own states may lie in the gap beyond it. Where the dopant splits degenerate states, an edge or valley is the mean of those that fold onto one k-point of the cell. Changes are from the same cell with no dopant, and an edge's own shift is against the mean potential at the cores of the host's atoms beyond the dopant's neighbours. A share on an atom is that of the weight within all the atoms' spheres. Carriers count as free where over half of their orbital (or 35%, if that gives a whole number of them) lies on the host's few states nearest the edge, or nearly all on its nearest dozen, and the edge itself holds some. Two filled orbitals that share one such state evenly count as one. The plane waves reach 330 eV, with the PAW files Ge_GW, In_d_GW and Si_GW. The undoped host's Fermi surface for that many carriers comes from fine k-meshes of its primitive cell, in the same method, at 0 K, and gives the rigid bands' values. The unfolded band's shift and slope at 4 pairs of k-points then give the values with the dopant, and those with the same carriers in a uniform background in its place. Those points lie away from the array's Bragg planes, on HSE06's surface for the nearest of 0.5, 1, 2 or 3 carriers in the cell. An ordered array also slows an orbital just by mixing in the host's states that it folds nearby, as a random alloy wouldn't. So the slope is divided by that which the same mixture of up to 14 of the nearest would have in the rigid bands. The Fermi level and the edges keep the array's repulsion between those states, except among nearly level ones, whose mean is taken. The optical mass is ne²/ε₀ωp², with ωp unscreened, so a measured plasma edge lies lower by about √ε∞. It has no enhancement by phonons. None of these functionals has the carriers' dynamical screening, which narrows a real doped crystal's gap, and only the hybrid has part of their exchange.", "known_error": "The masses missed our check against measured plasma energies: for 10 pairs of host and dopant, HSE06's median error was 32%, and the meta-GGAs' 19 to 34%. In HSE06, Mo in In₂O₃ got no mass, and counts as a miss. P in Ge was within 1%, Sn in In₂O₃ about 10% too light, C in GaAs 45% too heavy, and Nb in SrTiO₃ 65% too light. Two labs' masses for Al in ZnO themselves differ by a factor of 1.8. The rise of the absorption edge, or of the Fermi level over the valence edge, missed our check: for 10 donors in oxides and GaN, HSE06's was always above the measured one, by a median of 0.24 eV, or 82%, and the meta-GGAs' by 0.23 to 0.29 eV. It had the right order in 39 of the 41 pairs of one lab's samples that differ by over 0.05 eV. The gap's narrowing by carriers missed our check: for Si in β-Ga₂O₃ and Zn in GaAs, HSE06 gave only about 12% of that inferred from measurements, and the meta-GGAs about 5%. In our tests on F in ZnO and Al in Si, a cutoff of 620 eV with finer grids moved the meta-GGAs' change of gap, Fermi level and mass by at most 1%. For Al in 54 atoms of Si, a finer k-mesh moved HSE06's by 3%, 1% and under 1%. The array's shape matters. For 147 dopants in two shapes of cell, scaled to one concentration, r²SCAN's change of gap differed by a median of 0.012 eV (28% of it), and for one in ten by over 0.04 eV, or more than its own size. Between two shapes of cell, for 120 donors and acceptors in r²SCAN, the dopant's effect on the Fermi level differed by a median of 0.006 eV (2% of its depth), and for one in ten by over 0.04 eV (9%). Its effect on the mass differed by under 4% of the mass for nine in ten.", "HSE06, a screened hybrid": {"k_mesh": "2×2×2, shifted off Γ", "spin": "It was run without spin.", "outcome": "Each dopant gives 1 free hole to the host's valence band, or 3.8×10²⁰ cm⁻³.", "undoped_gap_eV": 0.905, "gap_change_eV": -0.13, "conduction_edge": {"shift_eV": 0.026, "weight_kept_percent": 98, "on_the_dopant_percent": 1.0}, "valence_edge": {"shift_eV": 0.156, "weight_kept_percent": 82, "on_the_dopant_percent": 6.5, "split_between": [{"shift_eV": -0.395, "weight_percent": 17}, {"shift_eV": 0.156, "weight_percent": 82}]}, "next_valleys": [{"band": "conduction", "at": "0.33 of the way from Γ to Z", "from_the_edge_when_undoped_eV": 0.18, "change_eV": 0.0}], "free_holes": {"with_the_dopant": {"fermi_level_below_the_valence_edge_eV": 0.178, "fermi_level_below_the_conduction_edge_eV": 0.953, "optical_mass_in_electron_masses": 0.348, "unscreened_plasma_energy_eV": 1.22}, "undoped_in_a_uniform_background": {"gap_change_eV": -0.011, "fermi_level_below_the_valence_edge_eV": 0.186, "optical_mass_in_electron_masses": 0.323, "unscreened_plasma_energy_eV": 1.27}, "undoped_with_rigid_bands": {"fermi_level_below_the_valence_edge_eV": 0.18, "optical_mass_in_electron_masses": 0.326, "optical_mass_by_axis": {"across c": 0.327, "along c": 0.324}, "unscreened_plasma_energy_eV": 1.26, "states_at_the_fermi_level_per_eV_cm3": 3.4e+21}}, "band_at_the_fermi_surface": {"slope_over_the_undoped_band's": 0.94, "at_each_pair_of_k_points": [0.93, 0.96, 0.93, 0.93], "with_only_the_seven_nearest_put_down_to_the_array": 0.94, "with_the_array's_own_slowing": 0.84, "weight_kept_percent": 75, "on_the_dopant_percent": 7.3, "mostly_in_its_shell": "p", "on_the_replaced_atom_when_undoped_percent": 1.1}}, "r²SCAN, a meta-GGA": {"k_mesh": "4×4×4, shifted off Γ", "spin": "It was run without spin.", "outcome": "Each dopant gives 1 free hole to the host's valence band, or 3.8×10²⁰ cm⁻³.", "undoped_gap_eV": 0.553, "gap_change_eV": -0.1, "conduction_edge": {"shift_eV": 0.025, "weight_kept_percent": 98, "on_the_dopant_percent": 1.1}, "valence_edge": {"shift_eV": 0.125, "weight_kept_percent": 84, "on_the_dopant_percent": 6.2, "split_between": [{"shift_eV": -0.41, "weight_percent": 15}, {"shift_eV": 0.125, "weight_percent": 84}]}, "next_valleys": [{"band": "conduction", "at": "0.33 of the way from Γ to Z", "from_the_edge_when_undoped_eV": 0.189, "change_eV": 0.0}], "free_holes": {"with_the_dopant": {"fermi_level_below_the_valence_edge_eV": 0.179, "fermi_level_below_the_conduction_edge_eV": 0.633, "optical_mass_in_electron_masses": 0.342, "unscreened_plasma_energy_eV": 1.23}, "undoped_in_a_uniform_background": {"gap_change_eV": 0.008, "fermi_level_below_the_valence_edge_eV": 0.187, "optical_mass_in_electron_masses": 0.319, "unscreened_plasma_energy_eV": 1.28}, "undoped_with_rigid_bands": {"fermi_level_below_the_valence_edge_eV": 0.187, "optical_mass_in_electron_masses": 0.318, "optical_mass_by_axis": {"across c": 0.319, "along c": 0.317}, "unscreened_plasma_energy_eV": 1.28, "states_at_the_fermi_level_per_eV_cm3": 3.4e+21}, "rigid_bands'_change_with_spin_orbit_coupling": {"fermi_level's_depth_eV": 0.036, "optical_mass_percent": 9}}, "band_at_the_fermi_surface": {"slope_over_the_undoped_band's": 0.93, "at_each_pair_of_k_points": [0.93, 0.94, 0.93, 0.92], "with_only_the_seven_nearest_put_down_to_the_array": 0.93, "with_the_array's_own_slowing": 0.84, "weight_kept_percent": 77, "on_the_dopant_percent": 7.2, "mostly_in_its_shell": "p", "on_the_replaced_atom_when_undoped_percent": 1.1}}, "TASK, a meta-GGA made for band gaps": {"k_mesh": "4×4×4, shifted off Γ", "spin": "It was run without spin.", "outcome": "Each dopant gives 1 free hole to the host's valence band, or 3.8×10²⁰ cm⁻³.", "undoped_gap_eV": 0.757, "gap_change_eV": -0.108, "conduction_edge": {"shift_eV": 0.026, "weight_kept_percent": 99, "on_the_dopant_percent": 0.8}, "valence_edge": {"shift_eV": 0.134, "weight_kept_percent": 85, "on_the_dopant_percent": 5.9, "split_between": [{"shift_eV": -0.475, "weight_percent": 14}, {"shift_eV": 0.134, "weight_percent": 85}]}, "next_valleys": [{"band": "conduction", "at": "0.33 of the way from Γ to Z", "from_the_edge_when_undoped_eV": 0.254, "change_eV": 0.0}], "free_holes": {"with_the_dopant": {"fermi_level_below_the_valence_edge_eV": 0.199, "fermi_level_below_the_conduction_edge_eV": 0.848, "optical_mass_in_electron_masses": 0.313, "unscreened_plasma_energy_eV": 1.29}, "undoped_in_a_uniform_background": {"gap_change_eV": 0.008, "fermi_level_below_the_valence_edge_eV": 0.209, "optical_mass_in_electron_masses": 0.29, "unscreened_plasma_energy_eV": 1.34}, "undoped_with_rigid_bands": {"fermi_level_below_the_valence_edge_eV": 0.209, "optical_mass_in_electron_masses": 0.29, "optical_mass_by_axis": {"across c": 0.291, "along c": 0.289}, "unscreened_plasma_energy_eV": 1.34, "states_at_the_fermi_level_per_eV_cm3": 3e+21}}, "band_at_the_fermi_surface": {"slope_over_the_undoped_band's": 0.93, "at_each_pair_of_k_points": [0.93, 0.94, 0.92, 0.92], "with_only_the_seven_nearest_put_down_to_the_array": 0.93, "with_the_array's_own_slowing": 0.84, "weight_kept_percent": 78, "on_the_dopant_percent": 7.0, "mostly_in_its_shell": "p", "on_the_replaced_atom_when_undoped_percent": 1.1}}, "LAK, a meta-GGA made for gaps and bonding": {"k_mesh": "4×4×4, shifted off Γ", "spin": "It was run without spin.", "outcome": "Each dopant gives 1 free hole to the host's valence band, or 3.8×10²⁰ cm⁻³.", "undoped_gap_eV": 0.928, "gap_change_eV": -0.115, "conduction_edge": {"shift_eV": 0.026, "weight_kept_percent": 98, "on_the_dopant_percent": 0.9}, "valence_edge": {"shift_eV": 0.141, "weight_kept_percent": 81, "on_the_dopant_percent": 7.2, "split_between": [{"shift_eV": -0.378, "weight_percent": 18}, {"shift_eV": 0.141, "weight_percent": 81}]}, "next_valleys": [{"band": "conduction", "at": "0.33 of the way from Γ to Z", "from_the_edge_when_undoped_eV": 0.156, "change_eV": -0.001}], "free_holes": {"with_the_dopant": {"fermi_level_below_the_valence_edge_eV": 0.17, "fermi_level_below_the_conduction_edge_eV": 0.983, "optical_mass_in_electron_masses": 0.37, "unscreened_plasma_energy_eV": 1.19}, "undoped_in_a_uniform_background": {"gap_change_eV": 0.007, "fermi_level_below_the_valence_edge_eV": 0.182, "optical_mass_in_electron_masses": 0.335, "unscreened_plasma_energy_eV": 1.25}, "undoped_with_rigid_bands": {"fermi_level_below_the_valence_edge_eV": 0.182, "optical_mass_in_electron_masses": 0.334, "optical_mass_by_axis": {"across c": 0.335, "along c": 0.333}, "unscreened_plasma_energy_eV": 1.25, "states_at_the_fermi_level_per_eV_cm3": 3.4e+21}}, "band_at_the_fermi_surface": {"slope_over_the_undoped_band's": 0.9, "at_each_pair_of_k_points": [0.9, 0.92, 0.9, 0.9], "with_only_the_seven_nearest_put_down_to_the_array": 0.91, "with_the_array's_own_slowing": 0.79, "weight_kept_percent": 72, "on_the_dopant_percent": 8.5, "mostly_in_its_shell": "p", "on_the_replaced_atom_when_undoped_percent": 1.1}}, "agreement": "The methods agree on the number of free carriers. At the undoped lattice the gap narrows in HSE06, r²SCAN, TASK and LAK. Against the rigid bands', the optical mass changes by no more than 8% in HSE06, r²SCAN and TASK, and rises in LAK. That difference may be due to the correction for the array, rather than to the functionals."}, "run_times": ["PBEsol relaxation of a doped cell in VASP, 6 runs (64 atoms): 244 to 492 s each on 8 vCPUs (AMD EPYC).", "r²SCAN relaxation of a doped cell in VASP (64 atoms): 666 s on 16 vCPUs (AMD EPYC).", "r²SCAN relaxation of a doped cell in VASP, 2 runs (64 to 128 atoms): 870 to 1,662 s each on 32 vCPUs (AMD EPYC, Intel Xeon).", "r²SCAN bands of the doped cell in VASP (128 atoms): 1,623 s on 32 vCPUs (Intel Xeon).", "r²SCAN stress of the doped cell in VASP (128 atoms): 1,975 s on 32 vCPUs (AMD EPYC).", "r²SCAN stress of the undoped cell in VASP (128 atoms): 2,917 s on 32 vCPUs (AMD EPYC).", "r²SCAN bands of the undoped cell in VASP (128 atoms): 1,319 s on 32 vCPUs (AMD EPYC).", "r²SCAN bands of the undoped cell with carriers in a uniform background in VASP (128 atoms): 1,868 s on 32 vCPUs (AMD EPYC).", "TASK bands of the doped cell in VASP (128 atoms): 2,320 s on 32 vCPUs (AMD EPYC).", "TASK bands of the undoped cell in VASP (128 atoms): 1,577 s on 32 vCPUs (AMD EPYC).", "TASK bands of the undoped cell with carriers in a uniform background in VASP (128 atoms): 1,744 s on 32 vCPUs (AMD EPYC).", "LAK bands of the doped cell in VASP (128 atoms): 2,383 s on 32 vCPUs (AMD EPYC).", "LAK bands of the undoped cell in VASP (128 atoms): 1,710 s on 32 vCPUs (AMD EPYC).", "LAK bands of the undoped cell with carriers in a uniform background in VASP (128 atoms): 1,680 s on 32 vCPUs (Intel Xeon).", "HSE06 bands of the doped cell in VASP (128 atoms): 14,400 s on 32 vCPUs (Intel Xeon).", "HSE06 bands of the undoped cell in VASP (128 atoms): 13,895 s on 32 vCPUs (AMD EPYC).", "HSE06 bands of the undoped cell with carriers in a uniform background in VASP (128 atoms): 13,331 s on 32 vCPUs (AMD EPYC)."]}